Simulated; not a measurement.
{"formula": "C10H11NO4S", "space_group": "P-1", "property": "band gap under pressure", "method": {"name": "r²SCAN+rVV10, from cells of slightly less and more volume with the shape and atoms relaxed, at 0 K", "program": "dft", "known_error": "In our tests of r²SCAN on nine mostly stiff crystals without moments, the gap's dE/d ln V was on average 1.0 eV from the measured one and its dE/dP 7 meV per GPa, though a soft crystal's error per GPa can be many times that."}, "notes": ["Its molecules, chains or layers are only weakly bound to one another, so the modulus, and any slope per GPa, is rough.", "The remaining notes are on the crystal's structure and ground state.", "In a crystal of molecules, the gap in r²SCAN+rVV10 was typically 35 to 45% narrower than by G₀W₀ in our tests."], "caution": "Some of these results are doubtful; see the notes after them.", "values": {"gap_slope_with_pressure_meV_per_GPa": -64.8, "gap_slope_with_log_volume_eV": 0.58, "least_direct_gap_slope_with_log_volume_eV": 0.64, "hydrostatic_bulk_modulus_GPa": 9.0}, "structure": {"cell": {"a": 6.747, "b": 9.439, "c": 9.223, "alpha": 65.02, "beta": 86.2, "gamma": 88.13}, "sites": [["C", "2i", 0.0574, 0.4146, 0.2176], ["C", "2i", 0.0463, 0.8458, 0.3706], ["C", "2i", 0.0901, 0.2792, 0.9015], ["C", "2i", 0.109, 0.6899, 0.1354], ["C", "2i", 0.1396, 0.552, 0.8193], ["C", "2i", 0.182, 0.5371, 0.1934], ["C", "2i", 0.2156, 0.4006, 0.88], ["C", "2i", 0.2599, 0.8455, 0.3085], ["C", "2i", 0.3686, 0.696, 0.4076], ["C", "2i", 0.3707, 0.9919, 0.2858], ["H", "2i", -0.0352, 0.9423, 0.2833], ["H", "2i", -0.0278, 0.7363, 0.3967], ["H", "2i", 0.0448, 0.8623, 0.4811], ["H", "2i", 0.1121, 0.2957, 0.2625], ["H", "2i", 0.1457, 0.1602, 0.9462], ["H", "2i", 0.3369, 0.5136, 0.218], ["H", "2i", 0.2909, 0.0955, 0.2071], ["H", "2i", 0.3692, 0.3781, 0.9103], ["H", "2i", 0.3775, 0.4013, 0.5526], ["H", "2i", 0.3777, 0.9962, 0.402], ["H", "2i", 0.4783, 0.0045, 0.7648], ["O", "2i", 0.2033, 0.8147, 0.7323], ["O", "2i", 0.279, 0.5731, 0.4861], ["O", "2i", 0.443, 0.6511, 0.8322], ["O", "2i", 0.4367, 0.293, 0.6024], ["N", "2i", 0.2709, 0.6813, 0.793], ["S", "2i", 0.272, 0.8447, 0.1048]], "relaxed_in": "r²SCAN+rVV10", "starting_structure": "a measured one from the Crystallography Open Database"}, "ground_state": {"method": "r²SCAN+rVV10", "program": "dft", "energy_above_hull_meV_per_atom": 304, "band_gap_eV": 2.08, "magnetic_order": "none"}, "notes_on_the_results": {"notes": ["With 2% less and more volume (steps of 0.02 in ln V), and the shape and atoms relaxed, the pressure changes by +0.20 and −0.16 GPa, which is a bulk modulus of 9.0 GPa. Each 1% of volume changes a by 0.45%, b by 0.16% and c by 0.30%, and the angles too.", "The r²SCAN+rVV10 gap changes by −11 meV when squeezed and by +13 meV when stretched, so dE/d ln V is 0.58 eV and dE/dP is −64.8 meV per GPa.", "The least direct gap changes by −13 meV when squeezed and by +13 meV when stretched, so its dE/d ln V is 0.64 eV and its dE/dP is −70.9 meV per GPa.", "A slope of under 1 eV in the volume is within the method's error, so even its sign is unsure.", "The remaining notes are on the crystal's structure and ground state.", "Its volume ends 8% smaller than in the measured structure from which it began. The calculation leaves out thermal and zero-point expansion."]}, "run_times": {"this_property": ["r²SCAN+rVV10 relaxation in a fixed cell, 11 runs (54 atoms, 80 k-points): from 38 s (1 step) to 3.4 min (12 steps) on 16 vCPUs (Intel Xeon), summing to 19 min.", "r²SCAN+rVV10 single point with band energies, 3 runs (54 atoms, 24 k-points): from 19 s (bands at 59 k-points) to 40 s (bands at 83 k-points) on 16 vCPUs (Intel Xeon), summing to 88 s.", "Together these used 5.5 vCPU-hours."]}}